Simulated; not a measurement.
{"formula": "CaYIn4O8", "space_group": "R3m", "property": "relaxed structure and formation energy", "method": {"name": "r²SCAN", "program": "dft", "known_error": "On oxides and halides in our tests, it missed measured formation enthalpies by 0.07 eV per atom and volumes by 1% on average. Its competing phases and elements may have used any of our builds. Put on one zero, their energies agreed within 0.13 meV per atom in nine of ten, but about one magnetic run in fifty ended in another state."}, "notes": ["A learned potential took the relaxation's first steps, and DFT finished it. No distortion of lower symmetry was looked for, except any that an order of spins or orbitals brings, so the crystal may be unstable against one.", "The hull is built from a list of measured and predicted phases of these elements, in the same method. Most of those were relaxed by a learned potential and then loosely by DFT, which in a few left the potential's cell as it was.", "In our tests the cohesive energies of 22 transition metals missed by 0.4 eV per atom on average, and a compound carries its elements' errors in proportion.", "The states at the Fermi level are averaged over about 0.1 eV.", "A label such as In1 counts that element's sites, in the structure's order.", "Our list of phases has no other structure of this formula, so none was compared."], "structure": {"cell": {"a": 6.575, "c": 16.416}, "sites": [["Ca", "3a", 0, 0, 0], ["Y", "3a", 0, 0, 0.3739], ["In", "3a", 0, 0, 0.7499], ["In", "9b", 0.1653, 0.8347, 0.209], ["O", "3a", 0, 0, 0.1401], ["O", "3a", 0, 0, 0.6121], ["O", "9b", 0.1551, 0.8449, 0.4649], ["O", "9b", 0.1835, 0.8165, 0.9519]], "relaxed_in": "r²SCAN", "before_relaxation": {"source": "a calculated one from the Alexandria database", "space_group": "R3m", "cell": {"a": 6.664, "c": 16.576}, "sites": [["Ca", "3a", 0, 0, 0], ["Y", "3a", 0, 0, 0.3741], ["In", "3a", 0, 0, 0.7507], ["In", "9b", 0.1651, 0.8349, 0.2095], ["O", "3a", 0, 0, 0.1401], ["O", "3a", 0, 0, 0.6128], ["O", "9b", 0.1549, 0.8451, 0.4648], ["O", "9b", 0.1831, 0.8169, 0.953]]}}, "values": {"formation_energy_eV_per_atom": -2.276, "energy_above_hull_meV_per_atom": 99, "cohesive_energy_eV_per_atom": 5.03, "band_gap_eV": 0.0, "states_at_fermi_level_per_eV_per_atom": 0.11, "unenhanced_sommerfeld_coefficient_mJ_per_K2_per_mol_of_atoms": 0.25, "density_g_per_cm3": 5.81, "volume_Å3_per_atom": 14.63, "magnetic_order": "none", "dimensions_of_bonding": 3, "is_polar": true, "nearest_neighbours_Å": {"In–O": 2.18, "Ca–O": 2.23, "Y–O": 2.24}, "neighbours": {"Ca": "4 O (3 at 2.23 and 1 at 2.30 Å) [CaO₄ tetrahedron]", "Y": "6 O (3 at 2.24 and 3 at 2.31 Å) [YO₆ octahedron, angles 82 to 97°]", "In1": "4 O (3 at 2.18 and 1 at 2.26 Å) [InO₄ tetrahedron]", "In2": "6 O at 2.19 to 2.24 Å [InO₆ octahedron, angles 84 to 96°]", "O1": "3 In at 2.20 Å and 1 Ca at 2.30 Å", "O2": "4 In (3 at 2.23 and 1 at 2.26 Å)", "O3": "3 In (1 at 2.18 and 2 at 2.24 Å) and 1 Y at 2.31 Å", "O4": "2 In at 2.19 Å, 1 Ca at 2.23 Å and 1 Y at 2.24 Å"}, "shortest_distances_of_other_pairs_Å": {"In–In": 3.26, "Y–In": 3.3, "Ca–Y": 3.85, "Ca–In": 3.87}, "lowest_mixture_of_other_formulas": [{"formula": "CaIn2O4", "space_group": "Pnma", "share_of_atoms": 0.5, "formation_energy_eV_per_atom": -2.264, "structure_is_by_analogy": true}, {"formula": "In2O3", "space_group": "Ia-3", "share_of_atoms": 0.179, "formation_energy_eV_per_atom": -1.851, "structure_is_from": "the Materials Project"}, {"formula": "Y2O3", "space_group": "Ia-3", "share_of_atoms": 0.179, "formation_energy_eV_per_atom": -3.871, "structure_is_from": "the Materials Project"}, {"formula": "InO", "space_group": "I4/mmm", "share_of_atoms": 0.143, "formation_energy_eV_per_atom": -1.547, "structure_is_from": "Alexandria"}], "energy_above_that_mixture_meV_per_atom": 99}, "notes_on_the_results": {"notes": ["Through its 4 O, Ca shares corners with 3 Y and 9 In. Through its 6 O, Y shares edges with 6 In, and corners with 3 Ca and 3 In. Through its 4 O, In1 shares corners with 3 Y and 9 In (In–O–In 121 to 123°). Through its 6 O, In2 shares edges with 2 Y and 4 In, and corners with 3 Ca and 3 In (In–O–In 121 to 123°).", "The formation energy is relative to fcc Ca, hcp Y (ferromagnetic in r²SCAN, unlike the real metal; the moments lower that metal by about 40 meV per Y atom), tetragonal In and O₂ molecules.", "No lower state came from starting with parallel spins.", "Its Fermi level lies about 2.1 eV above a gap of about 1.5 eV, with 1 electron between them for every 14 atoms, and about 0.5 eV below a gap of about 0.5 eV, with 1 hole between them for every 14 atoms."]}, "run_times": {"relaxation_and_ground_state": ["The learned potential PET-MAD, first guess at the structure, which DFT may not use (14 atoms): 15 s on 4 vCPUs (AMD EPYC).", "r²SCAN single point, 5 runs (14 atoms): from 11 s (108 k-points, light settings) to 36 s (4×4×4 k-mesh, spin-polarised) on 4 vCPUs (AMD EPYC), summing to 1.7 min.", "r²SCAN relaxation (14 atoms, 6×6×6 k-mesh, 5 steps): 10 s on 16 vCPUs (AMD EPYC).", "r²SCAN single point with band energies (14 atoms, 6×6×6 k-mesh, bands at 111 k-points): 15 s on 16 vCPUs (AMD EPYC).", "Together these used 14 vCPU-minutes."]}}